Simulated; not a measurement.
{"subject": "A step of wet etching: the Si–N bond of Si(NHSiH₃)(NH₂)₂–NH₂, attacked in water by OH⁻, with 3 further water molecules", "context": "The cluster is a free molecule that stands for one site of silicon nitride, with no lattice to hold it. The etchant is met in TMAH, KOH and ammonia baths. Clusters and etchants are crossed systematically, so this needn't be a workable etch, and one step's rate isn't a film's etch rate.", "cluster_smiles": "N[Si:1](N)(N[SiH3])[NH2:2]", "etchant_smiles": "[OH-:3]", "numbered_atoms": "1 is the centre, 2 leaves it, and 3 or an atom like it attacks. Protons on N, O, S and halogens are free to move, so the names are of the starting forms.", "total_charge": -1, "method": {"search": "A learned potential (OrbMol-v2), with a correction for the solvent that we fitted to DFT, searched at random for the complexes, intermediates and saddles, with protons passing directly or by way of the other molecules. It kept only paths on which the named etchant breaks the named bond, though a water may bind the centre too, and which leave the cluster's other bonds whole. So an attack by another of the molecules, on another bond or on a capping group may be faster. Most of that search ran on a quicker network that we taught to copy the potential, which then refined the lowest. All structures are closed shells, so no path by way of radicals, or of the solid's own electrons and holes, was searched.", "structures_and_vibrations": "B3LYP-D4 in PySCF, in a C-PCM continuum of water with SMD's radii (but at least 2 Å for metals), then converged the lowest candidates, followed each saddle downhill to both its ends by relaxations in short steps, and gave the vibrations, by differences of its forces. Its basis is def2-SVP on H to F, and def2-TZVP on heavier atoms without the main groups' f functions, with diffuse functions on N, chalcogens and halogens. Every structure, vibration and energy here is from DFT or beyond. ", "energies": "Final energies are single points by PySCF, in the def2-TZVPD basis with density fitting, in SMD's continuum of water at 25 °C, with SMD18's radii for Br and I and at least 2 Å for each metal. Elements past Kr have def2's scalar-relativistic core potentials, and there is no other relativity, no spin–orbit coupling and no counterpoise correction. The second continuum is C-PCM, with 1.2 times the van der Waals radii (1.32 Å for H, and at least 2.4 Å for metals) and no surface tensions. The values in a vacuum are on the same structures. There most ions with two or more negative charges don't bind their last electrons, which only the basis holds in. CCSD(T) is a composite estimate of its basis limit in a vacuum, with ωB97M-V's solvation energy added: Hartree–Fock in quadruple zeta, MP2's correlation extrapolated from triple and quadruple zeta (both by PySCF), and Psi4's DLPNO-CCSD(T) less its local MP2 in triple zeta, with its normal cut-offs, but for a tight one on pairs and looser ones on triples. The bases are jun-cc-pV(n+d)Z for H, B to F and Al to Cl, cc-pwCVnZ for the d block, and aug-cc-pwCVnZ less its highest diffuse shell for the heavier p block, with core potentials from Cu on. The d block's outer cores and the heavier p block's d shells are correlated, and other cores are frozen. On 14 small reactions of ours, the local approximation was 0.014 eV (0.6% of their mean size) from canonical CCSD(T) on average, and at most 0.04 eV (3%), and bound every complex a little too weakly.", "charges_and_bond_orders": "Charges, Wiberg's bond orders (both in intrinsic atomic orbitals) and frontier levels are ωB97M-V's in SMD. Atoms are numbered by their lines in that point's own structure, and angles are in degrees.", "free_energies": "A free energy adds to each method's energy the zero-point and thermal terms of a rigid rotor and harmonic oscillator, with Grimme's free-rotor entropy for soft modes, at 1 mol/L. Each state is the lowest arrangement that was found for it, with no symmetry number or entropy of conformers, so values are for one bond. Changes of conformer and of hydrogen bonds, the moves of protons away from an intermediate's centre or within the reactants' and products' complexes, and a metal's uptake of water are all taken to be fast.", "barriers_and_rates": "The barrier is the largest rise in free energy along the path, from the separate reactants, their complex, or any intermediate that is reached before that rise's top. B3LYP-D4, with estimated thermal terms, judges which minima off the path are so reached. But where such a minimum seemed deep enough to raise the barrier, and its way in lay within about 30 kJ/mol of that top, ωB97M-V at 25 °C settles it for all methods. Every method's barrier is along the path that is lowest by ωB97M-V, which needn't be its own lowest. Rates are Eyring's, with no tunnelling or recrossing. The continuum is that of pure water at 25 °C at every temperature, which is a rough stand-in for a hot or concentrated bath, and its own entropy is counted in the energy. Bringing molecules together costs a gas's entropy here, so a barrier from the separate reactants probably grows too fast with temperature, by roughly 15 kJ/mol in 100 K, and these rates give no reliable activation energy."}, "known_errors": "These calculations missed their check against measurements, in every method. On 31 measured rates of molecules in water, ωB97M-V's barriers are 13 kJ/mol (17%) off on average, which is over a hundredfold in rate. It orders 49 of 53 clearly different pairs of molecules' rates rightly, but its differences are about as far off as the measured ones are large. Against 19 etch rates of Si, Ge and their compounds, each taken as one site's barrier, it's 27 kJ/mol (30%) off, and orders only 16 of 21 clear pairs rightly, so it doesn't predict selectivities. Its 22 activation energies are 30 kJ/mol (51%) too low on average. No molecule tested an oxidation, fluoride's attack on Si, or any bond of Si or Ge but Si–O, and nothing tested HfO₂, ZrO₂, a low-k film or any III–V compound but AlN. For Si–N bonds, ωB97M-V's barriers are 38 kJ/mol (40%) too low on average against six etch rates of silicon nitride, and they wrongly make it faster than silica in dilute HF. Water's own path also runs in such a bath, so a barrier above water's doesn't mean that this etchant slows the step. In our own tests, three new searches in place of the one, with an earlier and less thorough way of following them up, moved 102 barriers by 4 kJ/mol (6%) on average, 13 of them by over 10, and by at most 26. Converging and vibrating the structures again in a triple-zeta basis on every atom moved 21 smaller cases' barriers by 1.2 kJ/mol (1.4%) on average, and by at most 4. The forces leave out the grid's response. Adding it, on a finer grid, moved 34 structures' free energies by 0.3 kJ/mol on average (0.4% of a typical barrier), and by at most 3.", "separate_reactants": {"about": "The zero of every level is the cluster alone at 1 mol/L, and the etchant together with its waters at 1 mol/L, each in the continuum.", "cluster": {"centre": "Si2", "centre's_charge": 1.74, "centre's_neighbours": [{"atoms": "Si2–N4", "group": "NH₂, which leaves", "length_ang": 1.72, "bond_order": 0.81, "charge": -1.05, "hydrogen_bonds_accepted": 0}, {"atoms": "Si2–N1", "group": "NH₂", "length_ang": 1.723, "bond_order": 0.79, "charge": -1.05, "hydrogen_bonds_accepted": 0, "angle_from_the_leaving_atom": 123}, {"atoms": "Si2–N3", "group": "NH₂", "length_ang": 1.719, "bond_order": 0.81, "charge": -1.06, "hydrogen_bonds_accepted": 0, "angle_from_the_leaving_atom": 104}, {"atoms": "Si2–N5", "group": "NH(Si)", "length_ang": 1.733, "bond_order": 0.74, "charge": -1.2, "hydrogen_bonds_accepted": 0, "angle_from_the_leaving_atom": 104}], "highest_filled_eV": -9.282, "lowest_empty_eV": 0.824}, "etchant_with_its_waters": {"molecules": "OH⁻ + 3 H₂O", "highest_filled_eV": -9.85}}, "mechanism": "associative: the centre takes a new group, and the bond breaks afterwards", "lowest_path_found": [{"point": "the reactants' complex", "molecules": "Si₂H₁₀N₄ + OH⁻ + 3 H₂O", "free_energy_at_25_C_kJ_per_mol": {"ωB97M-V": 27.1, "PBE0-D3(BJ)": 23.0, "r²SCAN-D4": 21.0, "LC-ωPBE-D3(BJ)": 29.4, "CCSD(T)": 30.2, "ωB97M-V in C-PCM": 32.8}, "energy_without_thermal_terms_by_ωB97M-V_kJ_per_mol": -40.0, "centre": "Si2", "centre's_charge": 1.74, "centre's_neighbours": [{"atoms": "Si2–N6", "group": "NH₂, which leaves", "length_ang": 1.718, "bond_order": 0.82, "charge": -1.04, "hydrogen_bonds_accepted": 0}, {"atoms": "Si2–N1", "group": "NH₂", "length_ang": 1.734, "bond_order": 0.77, "charge": -1.02, "hydrogen_bonds_accepted": 1, "angle_from_the_leaving_atom": 123}, {"atoms": "Si2–N3", "group": "NH₂", "length_ang": 1.73, "bond_order": 0.77, "charge": -1.03, "hydrogen_bonds_accepted": 1, "angle_from_the_leaving_atom": 105}, {"atoms": "Si2–N4", "group": "NH(Si)", "length_ang": 1.719, "bond_order": 0.77, "charge": -1.2, "hydrogen_bonds_accepted": 0, "angle_from_the_leaving_atom": 104}]}, {"point": "saddle 1", "what": "Between the two ends of its descents, Si2–O7 forms.", "unstable_mode_per_cm": "154i", "that_mode_mostly_changes": ["Si2–O7"], "free_energy_at_25_C_kJ_per_mol": {"ωB97M-V": 61.1, "PBE0-D3(BJ)": 64.5, "r²SCAN-D4": 58.4, "LC-ωPBE-D3(BJ)": 66.5, "CCSD(T)": 66.7, "ωB97M-V in C-PCM": 63.7}, "energy_without_thermal_terms_by_ωB97M-V_kJ_per_mol": -6.9, "centre": "Si2", "centre's_charge": 1.71, "centre's_neighbours": [{"atoms": "Si2–N6", "group": "NH₂, which leaves", "length_ang": 1.73, "bond_order": 0.81, "charge": -1.04, "hydrogen_bonds_accepted": 0}, {"atoms": "Si2–N1", "group": "NH₂", "length_ang": 1.76, "bond_order": 0.73, "charge": -1.06, "hydrogen_bonds_accepted": 0, "angle_from_the_leaving_atom": 99}, {"atoms": "Si2–N3", "group": "NH₂", "length_ang": 1.76, "bond_order": 0.72, "charge": -1.0, "hydrogen_bonds_accepted": 1, "angle_from_the_leaving_atom": 122}, {"atoms": "Si2–N4", "group": "NH(Si)", "length_ang": 1.739, "bond_order": 0.73, "charge": -1.18, "hydrogen_bonds_accepted": 0, "angle_from_the_leaving_atom": 115}, {"atoms": "Si2–O7", "group": "OH", "length_ang": 2.468, "bond_order": 0.18, "charge": -0.93, "hydrogen_bonds_accepted": 2, "angle_from_the_leaving_atom": 82}]}, {"point": "intermediate 1", "what": "an adduct", "molecules": "Si₂H₁₁N₄O⁻ + 3 H₂O", "free_energy_at_25_C_kJ_per_mol": {"ωB97M-V": 36.2, "PBE0-D3(BJ)": 35.7, "r²SCAN-D4": 30.6, "LC-ωPBE-D3(BJ)": 39.1, "CCSD(T)": 36.5, "ωB97M-V in C-PCM": 41.9}, "energy_without_thermal_terms_by_ωB97M-V_kJ_per_mol": -45.2, "centre": "Si2", "centre's_charge": 1.7, "centre's_neighbours": [{"atoms": "Si2–N6", "group": "NH₂, which leaves", "length_ang": 1.782, "bond_order": 0.7, "charge": -0.99, "hydrogen_bonds_accepted": 1}, {"atoms": "Si2–N1", "group": "NH₂", "length_ang": 1.787, "bond_order": 0.69, "charge": -0.99, "hydrogen_bonds_accepted": 1, "angle_from_the_leaving_atom": 119}, {"atoms": "Si2–N3", "group": "NH₂", "length_ang": 1.868, "bond_order": 0.58, "charge": -1.0, "hydrogen_bonds_accepted": 1, "angle_from_the_leaving_atom": 94}, {"atoms": "Si2–N4", "group": "NH(Si)", "length_ang": 1.766, "bond_order": 0.71, "charge": -1.17, "hydrogen_bonds_accepted": 0, "angle_from_the_leaving_atom": 121}, {"atoms": "Si2–O9", "group": "OH", "length_ang": 1.825, "bond_order": 0.5, "charge": -0.96, "hydrogen_bonds_accepted": 0, "angle_from_the_leaving_atom": 87}]}, {"point": "saddle 2", "what": "Between the two ends of its descents, H23 moves from O9 to N6.", "unstable_mode_per_cm": "988i", "that_mode_mostly_changes": ["N6–H23", "O9–H23"], "free_energy_at_25_C_kJ_per_mol": {"ωB97M-V": 39.6, "PBE0-D3(BJ)": 35.2, "r²SCAN-D4": 27.3, "LC-ωPBE-D3(BJ)": 39.7, "CCSD(T)": 40.9, "ωB97M-V in C-PCM": 48.3}, "energy_without_thermal_terms_by_ωB97M-V_kJ_per_mol": -33.1, "centre": "Si2", "centre's_charge": 1.7, "centre's_neighbours": [{"atoms": "Si2–N6", "group": "NH₂, which leaves", "length_ang": 1.922, "bond_order": 0.52, "charge": -0.9, "hydrogen_bonds_accepted": 1}, {"atoms": "Si2–N1", "group": "NH₂", "length_ang": 1.781, "bond_order": 0.7, "charge": -0.99, "hydrogen_bonds_accepted": 1, "angle_from_the_leaving_atom": 91}, {"atoms": "Si2–N3", "group": "NH₂", "length_ang": 1.769, "bond_order": 0.71, "charge": -1.0, "hydrogen_bonds_accepted": 1, "angle_from_the_leaving_atom": 89}, {"atoms": "Si2–N4", "group": "NH(Si)", "length_ang": 1.763, "bond_order": 0.71, "charge": -1.18, "hydrogen_bonds_accepted": 0, "angle_from_the_leaving_atom": 90}, {"atoms": "Si2–O7", "group": "OH", "length_ang": 1.8, "bond_order": 0.52, "charge": -0.95, "hydrogen_bonds_accepted": 0, "angle_from_the_leaving_atom": 177}], "other_changing_bonds": [{"atoms": "N6–H23", "length_ang": 1.336, "bond_order": 0.41}, {"atoms": "O9–H23", "length_ang": 1.191, "bond_order": 0.46}]}, {"point": "intermediate 2", "what": "an adduct", "molecules": "Si₂H₁₂N₄O + OH⁻ + 2 H₂O", "free_energy_at_25_C_kJ_per_mol": {"ωB97M-V": 19.3, "PBE0-D3(BJ)": 21.3, "r²SCAN-D4": 13.9, "LC-ωPBE-D3(BJ)": 22.6, "CCSD(T)": 21.5, "ωB97M-V in C-PCM": 26.2}, "energy_without_thermal_terms_by_ωB97M-V_kJ_per_mol": -60.4, "centre": "Si2", "centre's_charge": 1.71, "centre's_neighbours": [{"atoms": "Si2–N6", "group": "NH₃, which leaves", "length_ang": 2.048, "bond_order": 0.39, "charge": -0.78, "hydrogen_bonds_accepted": 0}, {"atoms": "Si2–N1", "group": "NH₂", "length_ang": 1.74, "bond_order": 0.78, "charge": -1.05, "hydrogen_bonds_accepted": 0, "angle_from_the_leaving_atom": 87}, {"atoms": "Si2–N3", "group": "NH₂", "length_ang": 1.768, "bond_order": 0.72, "charge": -1.01, "hydrogen_bonds_accepted": 1, "angle_from_the_leaving_atom": 87}, {"atoms": "Si2–N4", "group": "NH(Si)", "length_ang": 1.755, "bond_order": 0.71, "charge": -1.19, "hydrogen_bonds_accepted": 0, "angle_from_the_leaving_atom": 87}, {"atoms": "Si2–O7", "group": "OH", "length_ang": 1.762, "bond_order": 0.56, "charge": -0.95, "hydrogen_bonds_accepted": 0, "angle_from_the_leaving_atom": 179}]}, {"point": "saddle 3", "what": "Between the two ends of its descents, Si2–N6 breaks.", "unstable_mode_per_cm": "122i", "that_mode_mostly_changes": ["Si2–N6"], "free_energy_at_25_C_kJ_per_mol": {"ωB97M-V": 18.2, "PBE0-D3(BJ)": 23.7, "r²SCAN-D4": 15.2, "LC-ωPBE-D3(BJ)": 25.3, "CCSD(T)": 22.7, "ωB97M-V in C-PCM": 24.2}, "energy_without_thermal_terms_by_ωB97M-V_kJ_per_mol": -55.5, "note": "By ωB97M-V, with the thermal terms, it lies under a neighbouring minimum, and so is no barrier from that side.", "centre": "Si2", "centre's_charge": 1.74, "centre's_neighbours": [{"atoms": "Si2–N6", "group": "NH₃, which leaves", "length_ang": 2.447, "bond_order": 0.2, "charge": -0.81, "hydrogen_bonds_accepted": 0}, {"atoms": "Si2–N1", "group": "NH₂", "length_ang": 1.755, "bond_order": 0.72, "charge": -1.02, "hydrogen_bonds_accepted": 1, "angle_from_the_leaving_atom": 82}, {"atoms": "Si2–N3", "group": "NH₂", "length_ang": 1.731, "bond_order": 0.79, "charge": -1.05, "hydrogen_bonds_accepted": 0, "angle_from_the_leaving_atom": 80}, {"atoms": "Si2–N4", "group": "NH(Si)", "length_ang": 1.741, "bond_order": 0.73, "charge": -1.18, "hydrogen_bonds_accepted": 0, "angle_from_the_leaving_atom": 82}, {"atoms": "Si2–O10", "group": "OH", "length_ang": 1.683, "bond_order": 0.68, "charge": -0.97, "hydrogen_bonds_accepted": 0, "angle_from_the_leaving_atom": 177}]}, {"point": "the products' complex", "molecules": "Si₂H₈N₃O⁻ + NH₃ + 3 H₂O", "free_energy_at_25_C_kJ_per_mol": {"ωB97M-V": -34.2, "PBE0-D3(BJ)": -35.1, "r²SCAN-D4": -41.9, "LC-ωPBE-D3(BJ)": -28.4, "CCSD(T)": -34.0, "ωB97M-V in C-PCM": -29.4}, "energy_without_thermal_terms_by_ωB97M-V_kJ_per_mol": -107.8, "centre": "Si2", "centre's_charge": 1.75, "centre's_neighbours": [{"atoms": "Si2–N6", "group": "NH₃, which leaves", "length_ang": 4.187, "bond_order": 0, "charge": -0.85, "hydrogen_bonds_accepted": 1}, {"atoms": "Si2–N1", "group": "NH₂", "length_ang": 1.757, "bond_order": 0.7, "charge": -1.03, "hydrogen_bonds_accepted": 1}, {"atoms": "Si2–N3", "group": "NH₂", "length_ang": 1.736, "bond_order": 0.76, "charge": -1.06, "hydrogen_bonds_accepted": 0}, {"atoms": "Si2–N4", "group": "NH(Si)", "length_ang": 1.741, "bond_order": 0.71, "charge": -1.2, "hydrogen_bonds_accepted": 0}, {"atoms": "Si2–O7", "group": "O", "length_ang": 1.599, "bond_order": 0.95, "charge": -1.1, "hydrogen_bonds_accepted": 2}]}], "barrier": {"at_25_C_kJ_per_mol": {"ωB97M-V": 61.1, "PBE0-D3(BJ)": 64.5, "r²SCAN-D4": 58.4, "LC-ωPBE-D3(BJ)": 66.5, "CCSD(T)": 66.7, "ωB97M-V in C-PCM": 63.7}, "range_over_the_methods_kJ_per_mol": 8.3, "that_range_as_percent_of_ωB97M-V's_barrier": 14, "by_ωB97M-V_it_runs": "from the separate reactants to saddle 1", "its_parts_by_ωB97M-V_kJ_per_mol": {"energy_in_a_vacuum": -51.1, "the_continuum": 44.2, "zero_point_energy": 11.7, "thermal_enthalpy": -2.6, "minus_T_times_entropy": 58.9}, "the_same_rise_by_the_structures'_B3LYP-D4_kJ_per_mol": 73.6}, "rates": [{"celsius": 25, "barrier_by_ωB97M-V_kJ_per_mol": 61.1, "log10_of_the_rate_per_second_with_1_mol_per_L_of_etchant": {"ωB97M-V": 2.1, "PBE0-D3(BJ)": 1.5, "r²SCAN-D4": 2.6, "LC-ωPBE-D3(BJ)": 1.1, "CCSD(T)": 1.1, "ωB97M-V in C-PCM": 1.6}, "log10_of_the_dilute_rate_constant_from_the_separate_reactants_by_ωB97M-V_L_per_mol_s": 2.1}, {"celsius": 80, "barrier_by_ωB97M-V_kJ_per_mol": 72.0, "log10_of_the_rate_per_second_with_1_mol_per_L_of_etchant": {"ωB97M-V": 2.2, "PBE0-D3(BJ)": 1.7, "r²SCAN-D4": 2.6, "LC-ωPBE-D3(BJ)": 1.4, "CCSD(T)": 1.4, "ωB97M-V in C-PCM": 1.8}}], "net_reaction": {"about": "That bond's reaction with the neutral reagent, between separate molecules in the continuum with no explicit water, each at 1 mol/L but for water, which is pure. Against eight measured equilibria, ωB97M-V's net reactions are 28 kJ/mol (109%) too favourable for the four in which HF replaces a borate's OH, and 6 (47%) off on average for the rest.", "smiles": "N[Si](N)(N)N[SiH3] + O >> N + N[Si](N)(O)N[SiH3]", "free_energy_at_25_C_kJ_per_mol": {"ωB97M-V": -50.9, "PBE0-D3(BJ)": -47.8, "r²SCAN-D4": -52.9, "LC-ωPBE-D3(BJ)": -47.8, "CCSD(T)": -50.2, "ωB97M-V in C-PCM": -55.9}, "energy_without_thermal_terms_by_ωB97M-V_kJ_per_mol": -39.9}, "other_saddles_or_held_points": {"about": "These are the structures' own B3LYP-D4 energies, with no thermal terms, above the reactants' complex. None is on the paths above.", "list": [{"between": ["the reactants' complex", "a side reaction's product"], "is_a_saddle": true, "energy_kJ_per_mol": 50.2, "changing_bonds_ang": ["N–Si 3.11", "Si–O 2.51"]}]}, "starts_in_the_search": 8589, "series": ["Si–NH₂, with NH₂ or NHSiH₃ on the centre, in which what changes is the number of NHSiH₃ groups on the centre", "Si(NHSiH₃)(NH₂)₂–NH₂ with each etchant"], "structures_ang": {"the separate cluster": ["N -0.501 1.489 0.628", "Si 0.413 0.029 0.599", "N 2.025 0.571 0.354", "N 0.536 -1.035 1.945", "N -0.399 -0.903 -0.616", "Si -1.293 -0.331 -1.976", "H -0.137 2.301 1.121", "H -1.515 1.454 0.710", "H 2.795 -0.093 0.399", "H 2.219 1.297 -0.332", "H -0.263 -1.604 2.216", "H 1.068 -0.753 2.766", "H -0.229 -1.908 -0.598", "H -1.598 -1.494 -2.849", "H -0.539 0.672 -2.774", "H -2.581 0.309 -1.592"], "the reactants' complex": ["N -0.041 -2.223 0.438", "Si 0.981 -0.862 0.772", "N 1.918 -0.676 -0.671", "N -0.107 0.407 1.174", "Si 0.252 1.897 1.959", "N 2.127 -0.848 2.052", "O -1.712 0.844 -2.252", "O -2.923 0.610 0.007", "O -1.250 -1.780 -2.182", "O 0.801 1.655 -2.062", "H -0.803 -2.404 1.092", "H 0.419 -3.107 0.214", "H 1.765 -1.319 -1.446", "H 2.906 -0.443 -0.596", "H -1.050 0.365 0.767", "H -0.913 2.803 1.789", "H 1.457 2.564 1.394", "H 0.502 1.741 3.418", "H 3.000 -1.366 1.967", "H 1.818 -0.823 3.021", "H -2.244 1.131 -3.008", "H -2.491 0.756 -0.912", "H -3.149 1.496 0.325", "H -1.433 -0.793 -2.239", "H -0.871 -1.913 -1.283", "H -0.163 1.383 -2.168", "H 1.206 0.905 -1.570"], "saddle 1": ["N 2.303 0.519 0.814", "Si 0.983 0.082 -0.265", "N 0.974 -1.647 0.062", "N -0.383 0.928 0.399", "Si -0.436 1.770 1.892", "N 1.603 0.725 -1.747", "O -0.857 -0.609 -1.758", "O -0.738 -2.183 2.146", "O -2.543 -1.801 -0.132", "O -1.668 1.590 -2.842", "H 2.328 0.119 1.750", "H 2.598 1.492 0.858", "H 0.496 -2.217 -0.633", "H 1.903 -2.037 0.223", "H -1.273 0.808 -0.077", "H -0.100 0.923 3.073", "H -1.824 2.270 2.085", "H 0.480 2.942 1.952", "H 1.118 0.533 -2.617", "H 2.612 0.694 -1.875", "H -0.509 -1.202 -2.438", "H -0.733 -1.422 2.745", "H -0.052 -1.961 1.442", "H -1.887 -1.361 -0.768", "H -2.034 -1.927 0.692", "H -1.331 0.715 -2.424", "H -1.029 2.258 -2.557"], "intermediate 1": ["N -0.406 -1.131 0.975", "Si 0.151 0.431 0.310", "N 1.799 -0.343 -0.107", "N -0.130 0.802 -1.393", "Si -1.436 1.709 -2.029", "N 0.866 1.638 1.410", "O 1.156 0.327 3.831", "O -1.504 -2.500 -1.145", "O -1.473 1.162 0.709", "O 1.361 -2.472 -1.755", "H -1.096 -1.084 1.723", "H 0.315 -1.801 1.239", "H 2.311 -0.660 0.720", "H 2.430 0.307 -0.583", "H 0.560 0.479 -2.067", "H -1.219 1.811 -3.505", "H -2.781 1.089 -1.858", "H -1.543 3.109 -1.532", "H 0.300 2.461 1.612", "H 1.818 1.933 1.195", "H 1.042 0.801 2.949", "H -1.882 -1.835 -1.739", "H -1.156 -1.969 -0.358", "H 0.395 -2.592 -1.674", "H -2.210 0.562 0.536", "H 1.552 -1.682 -1.141", "H 0.780 -0.552 3.678"], "saddle 2": ["N -1.679 0.705 -1.409", "Si -0.212 0.210 -0.527", "N 0.549 1.342 0.599", "N 0.474 -1.399 -0.750", "Si 1.881 -1.773 -1.655", "N -1.285 -0.467 0.918", "O 0.857 0.867 -1.816", "O -2.372 3.184 -0.362", "O 0.027 -1.671 2.710", "O 2.291 -0.258 2.160", "H -2.526 0.164 -1.246", "H -1.589 0.877 -2.410", "H 0.018 1.629 1.418", "H 0.989 2.160 0.184", "H 0.150 -2.142 -0.134", "H 3.114 -1.044 -1.248", "H 1.736 -1.580 -3.125", "H 2.165 -3.225 -1.449", "H -1.854 0.268 1.347", "H -1.961 -1.158 0.584", "H 0.595 0.613 -2.710", "H -2.107 2.291 -0.737", "H -0.602 -1.082 1.888", "H -1.625 3.438 0.200", "H -0.388 -1.471 3.562", "H 1.543 -0.838 2.461", "H 1.811 0.359 1.546"], "intermediate 2": ["N -1.847 1.110 -1.760", "Si -0.317 0.756 -1.009", "N 0.701 1.997 -0.270", "N 0.131 -0.916 -0.722", "Si 0.885 -1.958 -1.855", "N -1.316 0.686 0.778", "O 0.505 0.815 -2.566", "O -0.681 -2.562 2.021", "O 0.365 -0.357 2.839", "O 2.448 0.655 1.559", "H -2.667 1.405 -1.239", "H -1.860 1.478 -2.706", "H 0.309 2.571 0.475", "H 1.185 2.612 -0.923", "H -0.126 -1.368 0.156", "H 2.254 -1.535 -2.265", "H 0.116 -2.173 -3.112", "H 1.026 -3.293 -1.205", "H -0.711 0.383 1.577", "H -1.727 1.588 1.034", "H 1.468 0.869 -2.507", "H -0.289 -1.690 2.396", "H -2.093 0.021 0.734", "H -1.612 -2.363 1.850", "H 0.200 -0.120 3.762", "H 1.705 0.264 2.113", "H 1.947 1.125 0.846"], "saddle 3": ["N -1.148 0.046 0.840", "Si -0.297 0.282 -0.677", "N -0.368 1.861 -1.382", "N -0.125 -1.087 -1.740", "Si 1.223 -2.155 -1.705", "N -2.578 0.249 -1.563", "O 1.915 0.992 2.334", "O 1.606 -1.575 2.702", "O -0.388 2.306 2.415", "O 1.295 0.261 -0.134", "H -2.131 -0.214 0.815", "H -0.667 -0.584 1.483", "H 0.349 2.518 -1.080", "H 1.769 -0.579 2.575", "H -0.894 -1.362 -2.344", "H 2.498 -1.560 -2.188", "H 0.902 -3.290 -2.618", "H 1.498 -2.738 -0.363", "H -2.595 0.436 -2.569", "H -3.034 -0.656 -1.426", "H 2.813 1.347 2.397", "H -0.831 1.617 1.859", "H -3.184 0.949 -1.128", "H 1.550 -1.926 1.801", "H -1.244 2.344 -1.555", "H 0.543 1.934 2.456", "H 1.521 0.585 0.792"], "the products' complex": ["N -1.701 0.025 1.558", "Si -1.102 -0.861 0.164", "N -2.215 -1.931 -0.631", "N -0.886 0.398 -1.020", "Si -0.915 0.257 -2.734", "N 2.076 1.861 0.043", "O 0.193 -1.685 0.613", "O 1.450 -0.895 2.810", "O 0.423 1.774 2.296", "O 2.362 -1.216 -0.778", "H -2.568 0.546 1.419", "H -1.798 -0.523 2.414", "H -2.291 -2.886 -0.286", "H -3.137 -1.587 -0.896", "H -0.517 1.279 -0.666", "H -0.389 1.522 -3.314", "H -2.282 0.041 -3.282", "H -0.076 -0.865 -3.241", "H 1.710 2.396 -0.748", "H 2.215 0.899 -0.287", "H 1.505 -1.404 -0.270", "H 0.972 -1.225 1.988", "H 1.220 0.056 2.817", "H 0.993 1.837 1.477", "H -0.359 1.224 2.021", "H 2.113 -1.281 -1.712", "H 3.003 2.243 0.247"]}, "run_times": ["search by a learned potential (OrbMol-v2) plus a model of solvation (27 atoms): 892 s on 32 vCPUs (AMD EPYC).", "convergence of saddles, with the descents to their ends, by B3LYP-D4 in C-PCM water, in PySCF, 3 runs (27 atoms): 477 to 901 s each on 8 vCPUs (AMD EPYC).", "relaxation of the lowest candidates by B3LYP-D4 in C-PCM water, in PySCF, 4 runs (27 atoms): 276 to 347 s each on 8 vCPUs (AMD EPYC).", "vibrations by B3LYP-D4 in C-PCM water, in PySCF, 9 runs (15 to 27 atoms): 123 to 868 s each on 16 vCPUs (AMD EPYC, Intel Xeon).", "search by a learned potential (OrbMol-v2) plus a model of solvation, 3 runs (11 to 16 atoms): 139 to 298 s each on 16 vCPUs (AMD EPYC).", "relaxation of the lowest candidates by B3LYP-D4 in C-PCM water, in PySCF, 5 runs (3 to 16 atoms): 17 to 186 s each on 4 vCPUs (AMD EPYC, Intel Xeon).", "vibrations by B3LYP-D4 in C-PCM water, in PySCF, 3 runs (3 to 11 atoms): 7 to 101 s each on 4 vCPUs (AMD EPYC).", "search by a learned potential (OrbMol-v2) plus a model of solvation, 2 runs (3 to 4 atoms): 10 to 14 s each on 4 vCPUs (AMD EPYC).", "def2-TZVPD single points in PySCF, in four functionals in SMD water, and in ωB97M-V also in C-PCM and a vacuum, 12 runs (3 to 27 atoms): 14 to 1,060 s each on 4 vCPUs (AMD EPYC)."]}